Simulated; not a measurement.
{"subject": "Diffusion of Nb along the coincidence interface of Mo(110) with Ta-terminated WC-type TaN(0001)", "series": ["Solutes and the host's own atoms diffusing along the coincidence interface of Mo(110) with Ta-terminated WC-type TaN(0001), in which the moving element changes", "Diffusion of Nb along interfaces of Mo (bcc), in which the liner or cap changes"], "method": "Plane-wave PAW r²SCAN, at a cutoff of 510 eV, with no spin–orbit coupling, zero-point energy, tunnelling or entropy. The periodic cell has 188 sites and one defect, 7.7 Å from its images. Its size is fixed, as are the atoms at its second interface, 13.5 Å away through the Mo and 11.1 Å on the other side. The perfect crystal's cell has 128 sites, and meshes that are about as dense. A learned potential proposed the defect's forms and the hops between them, some of several atoms at once, from 4.5 Å into the Mo, where heights are negative, to 1.0 Å beyond the interface. The guest wasn't tried on the sites of the TaN or inside that, where it may lie lower. An optimiser of ours then relaxed on r²SCAN's forces the forms that might be lowest, and the forms and saddles of the lowest routes, aiming at 0.03 eV/Å, on 3 k-points and with a Gaussian smearing of 0.25 eV. Those runs had no spin. It passed by those of the host's hops that the potential, corrected by the case's DFT results, put about 0.3 eV or more under their route's top. Hops in which atoms pass from site to site in a ring round the cell were left out. Each relaxed hop was traced from end to end, in steps that move no atom by more than about 1 Å, so a short one may have no points but its ends and its top. No frequencies were calculated. Each energy is a single point on 23 k-points, with a search for lower electronic states, extrapolated from a smearing of 0.15 eV. There the program solves a few k-points and interpolates to the rest, and the search's trials take a coarser mesh. The other methods are such single points on r²SCAN's deciding structures, on 23 k-points, scaled to their own volume of Mo: PBEsol (480 eV, lengths × 0.9932) and RPBE (480 eV, lengths × 1.008). Lengths, charges and moments are r²SCAN's. A route is a chain of hops that carries Nb on without end, at least partly along the named direction, and its migration barrier is its highest point over that defect's lowest form. A guest and its vacancy or extra atom travel together, within about half the cell's width, so routes on which they part are left out. Each activation energy counts from the lowest state in its own cell, so where the interface binds the mover it can have a higher one than the crystal and still carry more. An activation energy adds the cost of forming that defect from the lowest state of Nb in the same cell, with the host's atoms taken from or given to the perfect crystal.", "known_errors": "In random cases without a gap, a second search, twice as hard and on another potential, changed the easiest direction's value by 0.03 eV on average (2% of the mean value), and by over 0.1 eV in 4 of 32, and the other direction's by 0.02 eV on average (1% of the mean value), and by over 0.1 eV in 3 of 32. In tests, mostly of metals' grain boundaries, a new search in a cell of about twice the area changed the easiest direction's value by 0.15 eV on average (8% of the mean value), and by over 0.1 eV in 7 of 12, and the other direction's by 0.13 eV on average (6% of the mean value), and by over 0.1 eV in 3 of 11. One ordered boundary or interface at 0 K isn't a real one, which is more disordered and has many routes.", "lab_check": "This sort missed its lab check, of activation energies along wires' interfaces. Differences between liners or caps were off by 0.39 eV, or 128% of their measured size. Real liners and caps are often amorphous, and ours are crystals.", "clean_interface": {"method": "r²SCAN", "surface_cells_of_wire_and_partner": [15, 14], "angle_between_their_shortest_lattice_vectors_deg": 0.4, "wire_strain_percent": 0, "partner_principal_strains_percent": [1.4, -0.7], "wire_thickness_A": 13.5, "partner_thickness_A": 11.0, "wire_atoms_in_a_full_layer": 15, "wire_atoms_added_at_the_interface": 0, "wires_outer_layers": [{"atoms": 15, "spacing_from_the_partners_first_layer_A": 2.37}], "pairs_across_the_interface": {"Mo-N": {"shortest_A": 3.87}, "Mo-Ta": {"shortest_A": 2.72, "within_3.89_A": {"pairs_per_nm2": 53.2, "mean_A": 3.09}}}, "work_of_separation_J_m2": 5.8, "work_of_parting_one_layer_within_the_wire_J_m2": 6.04, "found_by": "learned potentials' searches over translations and the number of the wire's atoms, with the lowest forms relaxed in r²SCAN. The orientation and termination were chosen, and the interface was kept sharp."}, "in_the_perfect_crystal": [{"defect": "Nb on a site", "searched": {"PET-MAD": {"starts": 5, "forms": 1}, "r²SCAN": {"forms": 1}}, "forms": [{"form": "A", "Nb": {"neighbours_A": {"Mo": [2.75, 2.75, 2.75, 2.75, 2.75, 2.75, 2.75, 2.75, 3.16, 3.16, 3.16, 3.16, 3.16, 3.16]}, "next_atom_beyond_those_A": 4.46, "Voronoi_volume_A3": 15.9, "from_the_nearest_Mo_site_A": 0.0, "Bader_charge_e": 0.69}, "over_the_lowest_form_eV": {"r²SCAN": 0.0}}], "lowest_form_over_the_lowest_state_of_Nb_here_eV": {"r²SCAN": 0.0, "PBEsol": 0.0, "RPBE": 0.0}}, {"defect": "Nb in place of Mo, with one Mo vacancy", "searched": {"PET-MAD": {"starts": 25, "forms": 5, "paths": 16}, "r²SCAN": {"forms": 5, "paths": 3, "further_tops_looked_at": 1}}, "forms": [{"form": "A", "Nb": {"neighbours_A": {"Mo": [2.74, 2.74, 2.74, 2.74, 2.75, 2.75, 2.75, 2.75, 3.16, 3.16, 3.16, 3.16, 3.19, 3.19]}, "next_atom_beyond_those_A": 4.46, "Voronoi_volume_A3": 15.9, "from_the_nearest_Mo_site_A": 0.0, "Bader_charge_e": 0.67}, "emptiest_Mo_site_before_it_was_emptied": {"neighbours_A": {"Mo": [2.73, 2.73, 2.73, 2.73, 2.73, 2.73, 2.73, 2.73, 3.15, 3.15, 3.15, 3.15, 3.15, 3.15]}, "next_atom_beyond_those_A": 4.46, "Voronoi_volume_A3": 15.6}, "nearest_atom_to_that_site_now_A": 2.71, "Nb_to_that_A": 6.3, "over_the_lowest_form_eV": {"r²SCAN": 0.0}}, {"form": "B", "Nb": {"neighbours_A": {"Mo": [2.74, 2.75, 2.75, 2.75, 2.75, 2.75, 2.75, 2.77, 3.16, 3.16, 3.16, 3.16, 3.16, 3.17]}, "next_atom_beyond_those_A": 4.46, "Voronoi_volume_A3": 16.0, "from_the_nearest_Mo_site_A": 0.0, "Bader_charge_e": 0.69}, "emptiest_Mo_site_before_it_was_emptied": {"neighbours_A": {"Mo": [2.73, 2.73, 2.73, 2.73, 2.73, 2.73, 2.73, 2.73, 3.15, 3.15, 3.15, 3.15, 3.15, 3.15]}, "next_atom_beyond_those_A": 4.46, "Voronoi_volume_A3": 15.6}, "nearest_atom_to_that_site_now_A": 2.7, "Nb_to_that_A": 5.22, "over_the_lowest_form_eV": {"r²SCAN": 0.01}}, {"form": "C", "Nb": {"neighbours_A": {"Mo": [2.75, 2.75, 2.75, 2.75, 2.75, 2.75, 2.75, 2.75, 3.15, 3.15, 3.15, 3.15, 3.17, 3.17]}, "next_atom_beyond_those_A": 4.45, "Voronoi_volume_A3": 15.9, "from_the_nearest_Mo_site_A": 0.01, "Bader_charge_e": 0.69}, "emptiest_Mo_site_before_it_was_emptied": {"neighbours_A": {"Mo": [2.73, 2.73, 2.73, 2.73, 2.73, 2.73, 2.73, 2.73, 3.15, 3.15, 3.15, 3.15, 3.15, 3.15]}, "next_atom_beyond_those_A": 4.46, "Voronoi_volume_A3": 15.6}, "nearest_atom_to_that_site_now_A": 2.7, "Nb_to_that_A": 4.44, "over_the_lowest_form_eV": {"r²SCAN": 0.02}}, {"form": "D", "Nb": {"neighbours_A": {"Mo": [2.72, 2.72, 2.72, 2.76, 2.77, 2.77, 2.82, 3.11, 3.11, 3.11, 3.2, 3.2, 3.2]}, "next_atom_beyond_those_A": 4.36, "Voronoi_volume_A3": 17.7, "from_the_nearest_Mo_site_A": 0.09, "Bader_charge_e": 0.72}, "emptiest_Mo_site_before_it_was_emptied": {"neighbours_A": {"Mo": [2.73, 2.73, 2.73, 2.73, 2.73, 2.73, 2.73, 2.73, 3.15, 3.15, 3.15, 3.15, 3.15, 3.15]}, "next_atom_beyond_those_A": 4.46, "Voronoi_volume_A3": 15.6}, "nearest_atom_to_that_site_now_A": 2.64, "Nb_to_that_A": 2.64, "over_the_lowest_form_eV": {"r²SCAN": 0.03}}], "lowest_form_over_the_lowest_state_of_Nb_here_eV": {"r²SCAN": 3.05, "PBEsol": 2.97, "RPBE": 2.75}, "main_hops": [{"hop": 1, "between_forms": ["D", "D"], "atoms_that_move_A": [["Nb", 2.55]], "Nb_at_the_top": {"neighbours_A": {"Mo": [2.69, 2.69, 2.69, 2.7, 2.7, 2.7]}, "next_atom_beyond_those_A": 3.38, "Voronoi_volume_A3": 19.8, "Bader_charge_e": 0.71}, "top_over_its_two_ends_eV": {"r²SCAN": [1.14, 1.14]}, "top_over_the_lowest_form_eV": {"r²SCAN": 1.17}}, {"hop": 2, "between_forms": ["D", "C"], "atoms_that_move_A": [["Mo", 2.68]], "Mo_at_the_top": {"neighbours_A": {"Mo": [2.65, 2.66, 2.66, 2.71, 2.71, 2.71]}, "next_atom_beyond_those_A": 3.19, "Voronoi_volume_A3": 19.3, "Bader_charge_e": 0.1}, "top_over_its_two_ends_eV": {"r²SCAN": [1.36, 1.37]}, "top_over_the_lowest_form_eV": {"r²SCAN": 1.39}}], "lowest_route_in_any_direction": {"hops_in_a_repeat": 7, "repeat_A": 2.74, "highest_hop": 2, "migration_barrier_eV": {"r²SCAN": 1.39, "PBEsol": 1.29, "RPBE": 1.24}}}, {"defect": "Nb as an interstitial, or on a site beside an interstitial Mo atom", "not_calculated": "The learned potential put this defect's forms, and any routes that it found, over 1 eV above another's."}], "at_the_interface": [{"defect": "Nb on a site", "searched": {"PET-MAD": {"starts": 46, "forms": 30}, "r²SCAN": {"forms": 15}}, "forms": [{"form": "A", "Nb": {"height_A": -3.38, "neighbours_A": {"Mo": [2.71, 2.74, 2.75, 2.75, 2.75, 2.76, 2.76, 2.77, 3.14, 3.15, 3.18, 3.18, 3.18, 3.19]}, "next_atom_beyond_those_A": 4.4, "Voronoi_volume_A3": 16.0, "from_the_nearest_Mo_site_A": 0.01, "Bader_charge_e": 0.69}, "over_the_lowest_form_eV": {"r²SCAN": 0.0}}, {"form": "B", "Nb": {"height_A": -3.43, "neighbours_A": {"Mo": [2.68, 2.73, 2.74, 2.75, 2.75, 2.76, 2.76, 2.79, 3.13, 3.15, 3.15, 3.15, 3.16, 3.17]}, "next_atom_beyond_those_A": 4.37, "Voronoi_volume_A3": 15.9, "from_the_nearest_Mo_site_A": 0.02, "Bader_charge_e": 0.69}, "over_the_lowest_form_eV": {"r²SCAN": 0.04}}, {"form": "C", "Nb": {"height_A": -1.2, "neighbours_A": {"Mo": [2.72, 2.75, 2.75, 2.76, 2.78, 2.79, 3.14, 3.18, 3.2, 3.23], "Ta": [2.8, 2.93, 3.28]}, "next_atom_beyond_those_A": 3.64, "Voronoi_volume_A3": 16.9, "from_the_nearest_Mo_site_A": 0.02, "Bader_charge_e": 0.61}, "over_the_lowest_form_eV": {"r²SCAN": 0.08}}], "lowest_form_over_the_lowest_state_of_Nb_here_eV": {"r²SCAN": 0.0, "PBEsol": 0.0, "RPBE": 0.0}}, {"defect": "Nb in place of Mo, with one Mo vacancy", "searched": {"PET-MAD": {"starts": 332, "forms": 345, "paths": 1053}, "r²SCAN": {"forms": 136, "paths": 51, "further_tops_looked_at": 33}}, "forms": [{"form": "A", "Nb": {"height_A": -1.21, "neighbours_A": {"Mo": [2.69, 2.74, 2.79, 2.82, 2.89, 3.03, 3.13, 3.24, 3.38], "Ta": [2.81, 2.9, 3.35]}, "next_atom_beyond_those_A": 3.54, "Voronoi_volume_A3": 19.1, "from_the_nearest_Mo_site_A": 0.15, "Bader_charge_e": 0.61}, "emptiest_Mo_site_before_it_was_emptied": {"height_A": -1.23, "neighbours_A": {"Mo": [2.67, 2.69, 2.69, 2.72, 2.74, 2.76, 3.13, 3.14, 3.19, 3.22], "Ta": [2.76, 3.04, 3.13]}, "next_atom_beyond_those_A": 3.89, "Voronoi_volume_A3": 16.3}, "nearest_atom_to_that_site_now_A": 2.54, "Nb_to_that_A": 2.54, "over_the_lowest_form_eV": {"r²SCAN": 0.0}}, {"form": "B", "Nb": {"height_A": -1.21, "neighbours_A": {"Mo": [2.68, 2.74, 2.78, 2.83, 2.88, 3.03, 3.15, 3.24, 3.34], "Ta": [2.79, 2.94, 3.26]}, "next_atom_beyond_those_A": 3.64, "Voronoi_volume_A3": 18.9, "from_the_nearest_Mo_site_A": 0.23, "Bader_charge_e": 0.62}, "emptiest_Mo_site_before_it_was_emptied": {"height_A": -1.21, "neighbours_A": {"Mo": [2.66, 2.69, 2.71, 2.73, 2.75, 2.75, 3.12, 3.15, 3.15, 3.23], "Ta": [2.75, 2.99, 3.14]}, "next_atom_beyond_those_A": 4.01, "Voronoi_volume_A3": 16.2}, "nearest_atom_to_that_site_now_A": 2.46, "Nb_to_that_A": 2.46, "over_the_lowest_form_eV": {"r²SCAN": 0.01}}, {"form": "C", "Nb": {"height_A": -3.37, "neighbours_A": {"Mo": [2.7, 2.73, 2.74, 2.75, 2.75, 2.76, 2.81, 3.06, 3.11, 3.15, 3.17, 3.19, 3.21]}, "next_atom_beyond_those_A": 4.36, "Voronoi_volume_A3": 17.4, "from_the_nearest_Mo_site_A": 0.09, "Bader_charge_e": 0.67}, "emptiest_Mo_site_before_it_was_emptied": {"height_A": -1.23, "neighbours_A": {"Mo": [2.67, 2.69, 2.69, 2.72, 2.74, 2.76, 3.13, 3.14, 3.19, 3.22], "Ta": [2.76, 3.04, 3.13]}, "next_atom_beyond_those_A": 3.89, "Voronoi_volume_A3": 16.3}, "nearest_atom_to_that_site_now_A": 2.56, "Nb_to_that_A": 2.66, "over_the_lowest_form_eV": {"r²SCAN": 0.03}}, {"form": "D", "Nb": {"height_A": -3.4, "neighbours_A": {"Mo": [2.66, 2.72, 2.75, 2.75, 2.78, 2.79, 2.83, 3.08, 3.11, 3.15, 3.18, 3.18, 3.21]}, "next_atom_beyond_those_A": 4.32, "Voronoi_volume_A3": 17.6, "from_the_nearest_Mo_site_A": 0.09, "Bader_charge_e": 0.7}, "emptiest_Mo_site_before_it_was_emptied": {"height_A": -3.46, "neighbours_A": {"Mo": [2.7, 2.7, 2.72, 2.72, 2.73, 2.74, 2.75, 2.77, 3.12, 3.13, 3.13, 3.14, 3.17, 3.17]}, "next_atom_beyond_those_A": 4.41, "Voronoi_volume_A3": 15.6}, "nearest_atom_to_that_site_now_A": 2.65, "Nb_to_that_A": 2.65, "over_the_lowest_form_eV": {"r²SCAN": 0.29}}, {"form": "E", "Nb": {"height_A": -3.46, "neighbours_A": {"Mo": [2.71, 2.71, 2.73, 2.74, 2.76, 2.78, 2.83, 3.08, 3.13, 3.14, 3.16, 3.2, 3.21]}, "next_atom_beyond_those_A": 4.32, "Voronoi_volume_A3": 17.7, "from_the_nearest_Mo_site_A": 0.12, "Bader_charge_e": 0.68}, "emptiest_Mo_site_before_it_was_emptied": {"height_A": -3.41, "neighbours_A": {"Mo": [2.67, 2.72, 2.73, 2.73, 2.73, 2.74, 2.74, 2.77, 3.13, 3.14, 3.15, 3.15, 3.15, 3.17]}, "next_atom_beyond_those_A": 4.37, "Voronoi_volume_A3": 15.6}, "nearest_atom_to_that_site_now_A": 2.64, "Nb_to_that_A": 2.64, "over_the_lowest_form_eV": {"r²SCAN": 0.45}}, {"form": "F", "Nb": {"height_A": -3.37, "neighbours_A": {"Mo": [2.68, 2.73, 2.75, 2.76, 2.77, 2.78, 2.81, 3.1, 3.13, 3.15, 3.18, 3.22, 3.22]}, "next_atom_beyond_those_A": 4.22, "Voronoi_volume_A3": 17.8, "from_the_nearest_Mo_site_A": 0.1, "Bader_charge_e": 0.71}, "emptiest_Mo_site_before_it_was_emptied": {"height_A": -3.42, "neighbours_A": {"Mo": [2.66, 2.71, 2.72, 2.73, 2.73, 2.74, 2.74, 2.78, 3.12, 3.14, 3.14, 3.14, 3.15, 3.16]}, "next_atom_beyond_those_A": 4.37, "Voronoi_volume_A3": 15.6}, "nearest_atom_to_that_site_now_A": 2.59, "Nb_to_that_A": 2.62, "over_the_lowest_form_eV": {"r²SCAN": 0.51}}, {"form": "G", "Nb": {"height_A": -3.43, "neighbours_A": {"Mo": [2.69, 2.7, 2.74, 2.76, 2.77, 2.78, 2.84, 3.08, 3.11, 3.12, 3.16, 3.18, 3.22]}, "next_atom_beyond_those_A": 4.32, "Voronoi_volume_A3": 17.7, "from_the_nearest_Mo_site_A": 0.1, "Bader_charge_e": 0.71}, "emptiest_Mo_site_before_it_was_emptied": {"height_A": -3.38, "neighbours_A": {"Mo": [2.7, 2.72, 2.72, 2.73, 2.74, 2.74, 2.74, 2.75, 3.13, 3.13, 3.17, 3.17, 3.18, 3.19]}, "next_atom_beyond_those_A": 4.37, "Voronoi_volume_A3": 15.7}, "nearest_atom_to_that_site_now_A": 2.63, "Nb_to_that_A": 2.63, "over_the_lowest_form_eV": {"r²SCAN": 0.64}}, {"form": "H", "Nb": {"height_A": -3.4, "neighbours_A": {"Mo": [2.69, 2.72, 2.74, 2.75, 2.75, 2.77, 2.78, 2.79, 3.12, 3.14, 3.15, 3.17, 3.18]}, "next_atom_beyond_those_A": 4.34, "Voronoi_volume_A3": 16.2, "from_the_nearest_Mo_site_A": 0.07, "Bader_charge_e": 0.59}, "emptiest_Mo_site_before_it_was_emptied": {"height_A": -1.15, "neighbours_A": {"Mo": [2.69, 2.7, 2.75, 2.75, 2.77, 2.77, 3.08, 3.11, 3.14, 3.19], "Ta": [2.76, 2.8, 3.28]}, "next_atom_beyond_those_A": 3.55, "Voronoi_volume_A3": 16.1}, "nearest_atom_to_that_site_now_A": 2.66, "Nb_to_that_A": 3.09, "over_the_lowest_form_eV": {"r²SCAN": 0.66}}], "lowest_form_over_the_lowest_state_of_Nb_here_eV": {"r²SCAN": 2.89, "PBEsol": 2.87, "RPBE": 2.65}, "main_hops": [{"hop": 1, "between_forms": ["one that isn't listed", "one that isn't listed"], "atoms_that_move_A": [["Mo", 2.7]], "Mo_at_the_top": {"height_A": -2.69, "neighbours_A": {"Mo": [2.62, 2.64, 2.71, 2.73, 2.86, 3.06, 3.12, 3.16], "Nb": [2.64]}, "next_atom_beyond_those_A": 3.54, "Voronoi_volume_A3": 19.0, "Bader_charge_e": 0.01}, "top_over_the_lowest_form_eV": {"r²SCAN": 1.45}}, {"hop": 2, "between_forms": ["one that isn't listed", "D"], "atoms_that_move_A": [["Mo", 2.72]], "Mo_at_the_top": {"height_A": -2.7, "neighbours_A": {"Mo": [2.6, 2.64, 2.67, 2.72, 2.85, 3.07, 3.14, 3.15], "Nb": [2.68]}, "next_atom_beyond_those_A": 3.52, "Voronoi_volume_A3": 18.8, "Bader_charge_e": 0.03}, "top_over_the_lowest_form_eV": {"r²SCAN": 1.54}}, {"hop": 3, "between_forms": ["E", "D"], "atoms_that_move_A": [["Nb", 2.55]], "Nb_at_the_top": {"height_A": -3.42, "neighbours_A": {"Mo": [2.63, 2.68, 2.68, 2.73, 2.74, 2.74]}, "next_atom_beyond_those_A": 3.21, "Voronoi_volume_A3": 19.5, "Bader_charge_e": 0.68}, "top_over_its_two_ends_eV": {"r²SCAN": [1.09, 1.25]}, "top_over_the_lowest_form_eV": {"r²SCAN": 1.54}}, {"hop": 4, "between_forms": ["G", "F"], "atoms_that_move_A": [["Nb", 2.52]], "Nb_at_the_top": {"height_A": -3.41, "neighbours_A": {"Mo": [2.67, 2.67, 2.68, 2.68, 2.73, 2.73]}, "next_atom_beyond_those_A": 3.28, "Voronoi_volume_A3": 19.6, "Bader_charge_e": 0.69}, "top_over_its_two_ends_eV": {"r²SCAN": [1.04, 1.17]}, "top_over_the_lowest_form_eV": {"r²SCAN": 1.68}}, {"hop": 5, "between_forms": ["one that isn't listed", "one that isn't listed"], "atoms_that_move_A": [["Mo", 2.66]], "Mo_at_the_top": {"height_A": -3.38, "neighbours_A": {"Mo": [2.62, 2.67, 2.68, 2.72, 2.72, 2.74]}, "next_atom_beyond_those_A": 3.13, "Voronoi_volume_A3": 19.2, "Bader_charge_e": 0.09}, "top_over_the_lowest_form_eV": {"r²SCAN": 1.87}}, {"hop": 6, "between_forms": ["one that isn't listed", "one that isn't listed"], "atoms_that_move_A": [["Mo", 2.68]], "Mo_at_the_top": {"height_A": -3.39, "neighbours_A": {"Mo": [2.64, 2.64, 2.66, 2.67, 2.69, 2.72]}, "next_atom_beyond_those_A": 3.17, "Voronoi_volume_A3": 19.2, "Bader_charge_e": 0.09}, "top_over_the_lowest_form_eV": {"r²SCAN": 1.87}}, {"hop": 7, "between_forms": ["G", "H"], "atoms_that_move_A": [["Mo", 2.67]], "Mo_at_the_top": {"height_A": -2.56, "neighbours_A": {"Mo": [2.59, 2.66, 2.7, 2.79, 2.82, 3.1, 3.2, 3.26], "Nb": [2.68]}, "next_atom_beyond_those_A": 3.56, "Voronoi_volume_A3": 19.5, "Bader_charge_e": 0.05}, "top_over_its_two_ends_eV": {"r²SCAN": [1.31, 1.3]}, "top_over_the_lowest_form_eV": {"r²SCAN": 1.95}}], "lowest_route_along_[-111]": {"hops_in_a_repeat": 38, "repeat_A": {"[-111]": 13.64, "[1-12]": 7.72}, "highest_hop": 7, "migration_barrier_eV": {"r²SCAN": 1.95, "PBEsol": 1.81, "RPBE": 1.72}}, "lowest_route_along_[1-12]": {"hops_in_a_repeat": 19, "repeat_A": {"[-111]": 0.0, "[1-12]": 7.72}, "highest_hop": 3, "migration_barrier_eV": {"r²SCAN": 1.54, "PBEsol": 1.44, "RPBE": 1.38}}}, {"defect": "Nb as an interstitial, or on a site beside an interstitial Mo atom", "not_calculated": "The learned potential put this defect's forms, and any routes that it found, over 1 eV above another's."}], "result": {"in the perfect crystal": {"carried_in_r²SCAN_by": "Nb in place of Mo, with one Mo vacancy", "activation_energy_eV": {"r²SCAN": 4.44, "PBEsol": 4.26, "RPBE": 3.99}}, "along [-111]": {"carried_in_r²SCAN_by": "Nb in place of Mo, with one Mo vacancy", "activation_energy_eV": {"r²SCAN": 4.84, "PBEsol": 4.68, "RPBE": 4.37}}, "along [1-12]": {"carried_in_r²SCAN_by": "Nb in place of Mo, with one Mo vacancy", "activation_energy_eV": {"r²SCAN": 4.42, "PBEsol": 4.31, "RPBE": 4.03}}, "segregation_energy_eV_negative_if_bound": {"r²SCAN": 0.04, "PBEsol": 0.03, "RPBE": 0.04}, "easiest_top_over_the_lowest_state_in_the_perfect_crystal_eV": {"r²SCAN": 4.46, "PBEsol": 4.34, "RPBE": 4.07}, "easiest_direction_less_the_perfect_crystal_eV": {"r²SCAN": -0.02, "PBEsol": 0.05, "RPBE": 0.04}, "agreement": "In r²SCAN, PBEsol and RPBE the difference is within 0.05 eV of zero.", "with_the_segregation_energy_counted": {"about": "That difference plus the segregation energy is the change in the activation energy of the flux of Nb, while it's dilute and in equilibrium with the perfect crystal. A strongly bound one soon fills its sites, and then gains less.", "easiest_direction_less_the_perfect_crystal_eV": {"r²SCAN": 0.02, "PBEsol": 0.08, "RPBE": 0.08}, "agreement": "In PBEsol and RPBE that flux has a higher activation energy along the interface. In r²SCAN the difference is within 0.05 eV of zero. They span 0.06 eV, or 75% of the largest."}, "log10_rates": {"about": "The common logarithm of (kT/h) exp(−E/kT), per second, with that activation energy as E. The prefactor is assumed, and entropies and correlation are left out, so it may be off by a few powers of ten.", "at_100_C": {"easiest direction": {"r²SCAN": -46.8, "PBEsol": -45.3, "RPBE": -41.5, "spread": 5.3}, "perfect crystal": {"r²SCAN": -47.1, "PBEsol": -44.6, "RPBE": -41.0, "spread": 6.1}}, "at_400_C": {"easiest direction": {"r²SCAN": -19.9, "PBEsol": -19.1, "RPBE": -17.0, "spread": 2.9}, "perfect crystal": {"r²SCAN": -20.1, "PBEsol": -18.7, "RPBE": -16.7, "spread": 3.4}}}}, "structures": {"of": "Nb in place of Mo, with one Mo vacancy, at the interface, relaxed in r²SCAN", "cell_A": [[0.0, 7.7175, 0.0], [-13.6428, 0.0, 0.0], [-0.8689, -1.413, 24.5561]], "interface_at_z_A": 12.28, "symbols": "N N N N N N N N N N N N N N Ta Ta Ta Ta Ta Ta Ta Ta Ta Ta Ta Ta Ta Ta Mo Mo Mo Mo Mo Mo Mo Mo Mo Mo Mo Mo Mo Mo Mo Ta Ta Ta Ta Ta Ta Ta Ta Ta Ta Ta Ta Ta Ta N N N N N N N N N N N N N N Ta Ta Ta Ta Ta Ta Ta Ta Ta Ta Ta Ta Ta Ta N N N N N N N N N N N N N N Ta Ta Ta Ta Ta Ta Ta Ta Ta Ta Ta Ta Ta Ta Mo Mo Mo Mo Mo Mo Mo Mo Mo Mo Mo Mo Mo Mo Mo Mo Mo Mo Mo Mo Mo Mo Mo Mo Mo Mo Mo Mo Mo Mo Mo Mo Mo Mo Mo Mo Mo Mo Mo Mo Mo Mo Mo Mo Mo Mo Mo Mo Mo Mo Mo Mo Mo Mo Mo Mo Mo Mo Mo Mo Mo Mo Mo Mo Mo Mo Mo Mo Mo Mo Mo Mo Mo Nb", "lowest_form_A": [[12.66, -4.96, 20.65], [9.75, -4.38, 20.65], [6.84, -3.89, 20.66], [3.92, -3.42, 20.68], [0.98, -2.83, 20.67], [11.69, -2.18, 20.65], [8.79, -1.64, 20.65], [5.87, -8.88, 20.66], [2.94, -8.38, 20.68], [0.0, -7.75, 20.65], [10.72, -7.13, 20.65], [7.82, -6.62, 20.65], [4.9, -6.15, 20.67], [1.96, -5.61, 20.68], [12.35, -6.58, 22.11], [9.42, -5.96, 22.14], [6.52, -5.57, 22.13], [3.61, -5.16, 22.14], [0.66, -4.51, 22.12], [11.37, -3.78, 22.12], [8.45, -3.24, 22.14], [5.56, -2.87, 22.14], [2.63, -2.4, 22.14], [-0.32, -1.69, 22.12], [10.4, -8.71, 22.13], [7.48, -8.26, 22.13], [4.59, -7.88, 22.14], [1.64, -7.33, 22.13], [1.03, -1.68, 24.53], [0.11, -6.86, 24.51], [-0.8, -4.3, 24.51], [3.75, -1.59, 24.49], [2.85, -6.74, 24.52], [1.95, -4.21, 24.54], [6.5, -1.71, 24.45], [5.58, -6.8, 24.46], [4.66, -4.19, 24.46], [9.23, -1.82, 24.5], [8.32, -6.94, 24.47], [7.41, -4.33, 24.46], [11.92, -1.76, 24.55], [11.88, -5.52, 0.0], [10.12, -4.39, 24.54], [12.35, -6.67, 13.48], [9.42, -5.96, 13.46], [6.51, -5.52, 13.46], [3.62, -5.13, 13.46], [0.67, -4.57, 13.46], [11.38, -3.83, 13.47], [8.45, -3.21, 13.45], [5.54, -2.83, 13.46], [2.63, -2.39, 13.44], [-0.27, -1.76, 13.4], [10.4, -1.03, 13.46], [7.48, -8.22, 13.45], [4.58, -7.85, 13.45], [1.66, -7.35, 13.48], [12.68, -4.99, 14.93], [9.76, -4.38, 14.94], [6.84, -3.88, 14.94], [3.92, -3.4, 14.92], [1.0, -2.87, 14.91], [11.72, -2.2, 14.92], [8.79, -1.63, 14.94], [5.87, -1.15, 14.94], [2.96, -8.38, 14.93], [0.01, -7.79, 14.92], [10.72, -7.15, 14.94], [7.82, -6.61, 14.94], [4.9, -6.14, 14.93], [1.98, -5.62, 14.92], [12.36, -6.65, 16.35], [9.43, -6.07, 16.35], [6.51, -5.54, 16.35], [3.59, -5.04, 16.35], [0.66, -4.48, 16.35], [11.38, -3.87, 16.35], [8.46, -3.31, 16.35], [5.54, -2.81, 16.35], [2.62, -2.29, 16.35], [-0.31, -1.7, 16.33], [10.41, -1.11, 16.35], [7.49, -8.29, 16.35], [4.57, -7.78, 16.35], [1.64, -7.24, 16.35], [12.68, -4.99, 17.79], [9.76, -4.42, 17.79], [6.84, -3.89, 17.8], [3.91, -3.38, 17.8], [0.99, -2.82, 17.79], [11.71, -2.22, 17.79], [8.79, -1.66, 17.79], [5.86, -1.15, 17.8], [2.94, -8.34, 17.8], [0.01, -7.77, 17.79], [10.73, -7.18, 17.79], [7.81, -6.64, 17.8], [4.89, -6.13, 17.8], [1.96, -5.58, 17.8], [12.35, -6.64, 19.23], [9.43, -6.06, 19.24], [6.51, -5.55, 19.24], [3.59, -5.04, 19.24], [0.66, -4.46, 19.24], [11.38, -3.87, 19.23], [8.46, -3.32, 19.24], [5.54, -2.81, 19.24], [2.61, -2.28, 19.24], [-0.31, -1.69, 19.23], [10.4, -8.82, 19.23], [7.48, -8.29, 19.24], [4.56, -7.79, 19.24], [1.64, -7.24, 19.24], [0.98, -1.57, 2.22], [0.08, -6.73, 2.22], [12.82, -4.17, 2.2], [3.72, -1.55, 2.17], [2.8, -6.7, 2.19], [1.89, -4.13, 2.2], [6.44, -1.56, 2.14], [5.54, -6.7, 2.15], [4.63, -4.13, 2.16], [9.16, -1.59, 2.15], [8.25, -6.73, 2.14], [7.35, -4.15, 2.13], [11.9, -1.6, 2.19], [10.98, -6.75, 2.18], [10.07, -4.17, 2.17], [0.07, -2.86, 4.42], [12.8, -0.29, 4.41], [11.88, -5.44, 4.41], [2.81, -2.85, 4.41], [1.9, -0.28, 4.42], [0.99, -5.43, 4.42], [5.53, -2.85, 4.39], [4.62, -0.27, 4.41], [3.72, -5.42, 4.41], [8.24, -2.86, 4.39], [7.34, -0.28, 4.39], [6.43, -5.42, 4.39], [10.98, -2.88, 4.4], [10.06, -0.3, 4.39], [9.15, -5.44, 4.38], [12.81, -4.14, 6.63], [11.89, -1.57, 6.63], [10.97, -6.71, 6.62], [1.89, -4.14, 6.65], [0.99, -1.57, 6.64], [0.07, -6.71, 6.62], [4.6, -4.13, 6.66], [3.71, -1.57, 6.65], [2.8, -6.72, 6.66], [7.33, -4.15, 6.64], [6.43, -1.57, 6.65], [5.52, -6.71, 6.66], [10.06, -4.15, 6.63], [9.15, -1.58, 6.63], [8.24, -6.72, 6.64], [11.9, -5.45, 8.83], [10.98, -2.89, 8.82], [10.07, -8.04, 8.84], [0.98, -5.38, 8.84], [0.06, -2.83, 8.86], [12.8, -8.03, 8.8], [3.71, -5.38, 8.9], [2.77, -2.79, 8.91], [1.89, -7.94, 8.85], [6.43, -5.43, 8.9], [5.52, -2.84, 8.91], [4.61, -7.98, 8.91], [9.15, -5.46, 8.85], [8.24, -2.88, 8.87], [7.33, -8.01, 8.89], [10.96, -6.78, 11.03], [10.06, -4.24, 11.02], [9.17, -1.68, 11.05], [12.79, -4.13, 11.08], [11.87, -1.61, 11.08], [2.82, -6.56, 11.11], [1.86, -3.94, 11.09], [5.52, -6.69, 11.14], [4.6, -4.06, 11.13], [3.64, -1.44, 11.12], [8.27, -6.82, 11.09], [7.36, -4.22, 11.12], [6.43, -1.6, 11.13], [0.14, -6.84, 11.07]], "top_of_the_easiest_route_A": [[12.66, -4.96, 20.65], [9.75, -4.38, 20.65], [6.84, -3.89, 20.66], [3.92, -3.42, 20.68], [0.98, -2.83, 20.67], [11.69, -2.18, 20.65], [8.79, -1.64, 20.65], [5.87, -8.88, 20.66], [2.94, -8.38, 20.68], [0.0, -7.75, 20.65], [10.72, -7.13, 20.65], [7.82, -6.62, 20.65], [4.9, -6.15, 20.67], [1.96, -5.61, 20.68], [12.35, -6.58, 22.11], [9.42, -5.96, 22.14], [6.52, -5.57, 22.13], [3.61, -5.16, 22.14], [0.66, -4.51, 22.12], [11.37, -3.78, 22.12], [8.45, -3.24, 22.14], [5.56, -2.87, 22.14], [2.63, -2.4, 22.14], [-0.32, -1.69, 22.12], [10.4, -8.71, 22.13], [7.48, -8.26, 22.13], [4.59, -7.88, 22.14], [1.64, -7.33, 22.13], [1.03, -1.68, 24.53], [0.11, -6.86, 24.51], [-0.8, -4.3, 24.51], [3.75, -1.59, 24.49], [2.85, -6.74, 24.52], [1.95, -4.21, 24.54], [6.5, -1.71, 24.45], [5.58, -6.8, 24.46], [4.66, -4.19, 24.46], [9.23, -1.82, 24.5], [8.32, -6.94, 24.47], [7.41, -4.33, 24.46], [11.92, -1.76, 24.55], [11.88, -5.52, 0.0], [10.12, -4.39, 24.54], [12.34, -6.56, 13.48], [9.42, -5.94, 13.44], [6.51, -5.54, 13.45], [3.61, -5.12, 13.44], [0.65, -4.49, 13.48], [11.36, -3.76, 13.47], [8.44, -3.21, 13.45], [5.54, -2.84, 13.45], [2.61, -2.38, 13.46], [-0.35, -1.66, 13.48], [10.39, -0.97, 13.45], [7.47, -8.23, 13.45], [4.58, -7.85, 13.44], [1.67, -7.31, 13.46], [12.66, -4.94, 14.95], [9.74, -4.36, 14.94], [6.84, -3.87, 14.93], [3.91, -3.4, 14.92], [0.97, -2.81, 14.93], [11.69, -2.17, 14.94], [8.78, -1.62, 14.93], [5.86, -1.15, 14.93], [2.94, -8.37, 14.92], [0.0, -7.74, 14.94], [10.72, -7.12, 14.94], [7.81, -6.6, 14.93], [4.89, -6.14, 14.92], [1.96, -5.6, 14.91], [12.35, -6.62, 16.36], [9.42, -6.05, 16.35], [6.5, -5.54, 16.35], [3.58, -5.03, 16.34], [0.66, -4.45, 16.35], [11.37, -3.85, 16.36], [8.45, -3.3, 16.35], [5.53, -2.8, 16.35], [2.61, -2.27, 16.35], [-0.32, -1.68, 16.36], [10.4, -1.09, 16.35], [7.48, -8.28, 16.35], [4.56, -7.78, 16.35], [1.63, -7.22, 16.35], [12.68, -4.97, 17.8], [9.75, -4.4, 17.79], [6.83, -3.89, 17.79], [3.91, -3.37, 17.8], [0.98, -2.8, 17.8], [11.7, -2.2, 17.8], [8.78, -1.65, 17.79], [5.86, -1.15, 17.79], [2.93, -8.33, 17.8], [0.01, -7.75, 17.8], [10.72, -7.16, 17.79], [7.8, -6.63, 17.79], [4.88, -6.12, 17.79], [1.96, -5.57, 17.8], [12.35, -6.63, 19.23], [9.43, -6.06, 19.24], [6.51, -5.55, 19.24], [3.58, -5.04, 19.24], [0.66, -4.46, 19.24], [11.37, -3.86, 19.24], [8.45, -3.31, 19.24], [5.53, -2.81, 19.24], [2.61, -2.28, 19.24], [-0.32, -1.68, 19.24], [10.4, -8.81, 19.24], [7.48, -8.29, 19.24], [4.56, -7.78, 19.24], [1.63, -7.23, 19.24], [0.99, -1.59, 2.21], [0.08, -6.75, 2.21], [12.81, -4.19, 2.2], [3.73, -1.57, 2.17], [2.81, -6.72, 2.19], [1.9, -4.15, 2.2], [6.45, -1.58, 2.14], [5.54, -6.72, 2.15], [4.64, -4.14, 2.16], [9.16, -1.61, 2.16], [8.26, -6.75, 2.14], [7.35, -4.16, 2.14], [11.9, -1.62, 2.19], [10.98, -6.77, 2.18], [10.06, -4.19, 2.17], [0.08, -2.9, 4.39], [12.8, -0.32, 4.39], [11.88, -5.46, 4.39], [2.83, -2.89, 4.4], [1.92, -0.32, 4.4], [1.0, -5.46, 4.4], [5.54, -2.88, 4.4], [4.63, -0.31, 4.41], [3.73, -5.47, 4.42], [8.26, -2.89, 4.4], [7.35, -0.32, 4.39], [6.44, -5.46, 4.4], [10.98, -2.89, 4.41], [10.07, -0.33, 4.4], [9.17, -5.47, 4.4], [12.8, -4.19, 6.6], [11.92, -1.62, 6.63], [11.01, -6.79, 6.65], [1.92, -4.18, 6.61], [0.99, -1.64, 6.57], [0.08, -6.72, 6.54], [4.62, -4.18, 6.66], [3.71, -1.59, 6.67], [2.78, -6.77, 6.68], [7.35, -4.2, 6.65], [6.45, -1.62, 6.65], [5.53, -6.76, 6.66], [10.08, -4.2, 6.63], [9.18, -1.63, 6.64], [8.26, -6.77, 6.64], [11.94, -5.52, 8.82], [11.04, -2.93, 8.84], [10.12, -8.09, 8.84], [0.98, -5.4, 8.82], [0.1, -2.99, 8.81], [3.71, -5.48, 8.87], [2.78, -2.83, 8.88], [6.45, -5.48, 8.9], [5.53, -2.9, 8.9], [4.63, -8.04, 8.9], [9.19, -5.52, 8.86], [8.27, -2.94, 8.88], [7.35, -8.07, 8.89], [11.03, -6.9, 10.98], [10.1, -4.32, 11.04], [9.21, -1.76, 11.06], [0.05, -6.78, 11.16], [12.81, -4.22, 11.11], [11.93, -1.7, 11.03], [2.78, -6.71, 11.02], [1.94, -4.15, 11.06], [1.05, -1.66, 11.13], [5.54, -6.74, 11.12], [4.63, -4.14, 11.12], [3.72, -1.51, 11.09], [8.3, -6.88, 11.1], [7.39, -4.27, 11.12], [6.47, -1.65, 11.12], [13.92, -8.04, 8.86]]}, "run_times": ["search for forms and paths on the learned potential PET-MAD, 26 runs (127 to 188 atoms): 3 to 3,672 s each on 8 vCPUs (AMD EPYC, Intel Xeon).", "search for forms and paths on the learned potential PET-MAD, 2 runs (187 to 189 atoms): 6,598 to 8,303 s each on 16 vCPUs (AMD EPYC, Intel Xeon).", "force constants on the learned potential PET-MAD, from which DFT's optimiser starts, 47 runs (187 to 188 atoms): 79 to 531 s each on 8 vCPUs (AMD EPYC, Intel Xeon).", "r²SCAN relaxations of forms, paths and saddles in the DFT code, 49 runs (187 to 188 atoms): 18 to 203 s each on one H100.", "r²SCAN single point, with a search for lower electronic states, in the DFT code, 25 runs (127 to 188 atoms): 36 to 86 s each on one H100.", "PBEsol stresses of the perfect crystal, for its lattice, in the DFT code (1 atoms): 5 s on 16 vCPUs (AMD EPYC).", "PBEsol single point, with a search for lower electronic states, in the DFT code, 11 runs (127 to 188 atoms): 28 to 36 s each on one H100.", "RPBE stresses of the perfect crystal, for its lattice, in the DFT code (1 atoms): 4 s on 16 vCPUs (AMD EPYC).", "RPBE single point, with a search for lower electronic states, in the DFT code, 11 runs (127 to 188 atoms): 19 to 39 s each on one H100.", "r²SCAN single point, with a search for lower electronic states, in the DFT code (188 atoms): 62 s on one H200.", "PBEsol single point, with a search for lower electronic states, in the DFT code (188 atoms): 27 s on one H200.", "RPBE single point, with a search for lower electronic states, in the DFT code (188 atoms): 40 s on one H200.", "r²SCAN relaxations of forms, paths and saddles in the DFT code, 10 runs (127 to 128 atoms): 258 to 1,471 s each on 8 vCPUs (AMD EPYC, AMD EPYC 9755, Intel Xeon).", "r²SCAN single point, with a search for lower electronic states, in the DFT code (128 atoms): 387 s on 16 vCPUs (AMD EPYC).", "PBEsol single point, with a search for lower electronic states, in the DFT code (128 atoms): 217 s on 16 vCPUs (AMD EPYC).", "RPBE single point, with a search for lower electronic states, in the DFT code (128 atoms): 160 s on 16 vCPUs (AMD EPYC)."]}